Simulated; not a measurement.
{"formula": "Zn2TeSe", "space_group": "R3m", "property": "point defect", "of": {"defect": "Zn vacancy", "site": ["Zn", "3a", 0, 0, 0.4894]}, "method": {"name": "HSE06 supercell at one k-point, with the atoms held where r²SCAN+rVV10 left them after a search in PBEsol, and corrected for its size", "program": "VASP 6.6.1, with our DFT code for the band gap and the permittivities, and pydefect 0.10.1 for the correction", "known_error": "This sort of defect wasn't checked systematically, but donors' levels deeper than 0.1 eV were 0.3 eV from measured ones on average, and anion vacancies' 0.5 eV."}, "notes": ["Charges from +2 to −2 were calculated, in a supercell of 48 atoms whose images lie 11.0 Å apart. There, at one mean-value k-point, away from Γ, VASP relaxed 14 defect structures with PBEsol, and then, with r²SCAN+rVV10, the best at each charge that the defect held. A relaxation stops, often at its first step in the second functional, once it is predicted to gain under 4 meV more in the first or 8 meV in the second, and that gain is counted. One that runs out of steps may have up to 50 meV left. The size correction (after Kumagai and Oba) uses a static permittivity of 10.0 to 10.2 by axis. Of two sites it is on the one that is lowest at a charge of −2, by 0.10 eV in PBEsol. Its other charges were started only there, and on another site its levels may differ.", "At a charge of 0 or above, the vacancy's holes can bond the anions around it in many ways. So further starting structures brought those anions together, or moved one towards the empty site. The most promising new structures, if any, were also relaxed in r²SCAN+rVV10, and count where it finds them clearly lower. A still lower one isn't ruled out.", "A shallow level's depth isn't the hybrid's own, since the model takes its mass and permittivity from the study in r²SCAN.", "The remaining notes are on the crystal's structure and ground state.", "Without spin–orbit coupling, a narrow gap in r²SCAN+rVV10 of a compound of Sb, Te, Hg or Tl can be too wide as well as too narrow.", "With spin–orbit coupling a gap in r²SCAN+rVV10 is usually too narrow, so it needn't be nearer the real one than the gap without."], "caution": "Some of these results are doubtful; see the notes after them.", "structure": {"cell": {"a": 4.151, "c": 20.311}, "sites": [["Zn", "3a", 0, 0, 0], ["Zn", "3a", 0, 0, 0.4894], ["Te", "3a", 0, 0, 0.6189], ["Se", "3a", 0, 0, 0.1201]], "relaxed_in": "r²SCAN+rVV10", "starting_structure": "a calculated one from the Materials Project"}, "values": {"host_band_gap_eV": 1.55, "stable_charges": [0, -1, -2], "transition_levels": [{"charges": "0/-1", "above_valence_band_eV": 0.06, "below_conduction_band_eV": 1.48, "kind": "shallow acceptor"}, {"charges": "-1/-2", "above_valence_band_eV": 0.25, "below_conduction_band_eV": 1.3, "kind": "shallow acceptor"}]}, "ground_state": {"method": "r²SCAN+rVV10", "program": "our DFT code", "energy_above_hull_meV_per_atom": 31, "magnetic_order": "none"}, "notes_on_the_results": {"notes": ["VASP then ran HSE06 on two of the defect's structures and on the perfect cell, with the atoms held. Those are the states that were stable in r²SCAN or might become so, and the hybrid hasn't tested any other charge. The valence-band top is the perfect cell's highest level, moved by r²SCAN's step from its k-point to the true top, and the gap of 1.5 eV is HSE06's by our DFT code. These values leave out spin–orbit coupling, which narrows the ground state's gap by 0.26 eV.", "As the Fermi level rises through the gap, the defect's charge goes from 0 to −1, then −2. (0/−1) is shallow: no deeper state of its hole was found, and a hydrogen-like model with a calculated band mass of 0.47 free-electron masses binds it by roughly 0.062 eV. (−1/−2) is shallow: no deeper state of its hole was found, and a hydrogen-like model with a calculated band mass of 0.47 free-electron masses binds it by roughly 0.25 eV. No positive state was found to be stable in the gap.", "Counting from the valence-band top, the study from r²SCAN+rVV10's energies, in the same gap, has (0/−1) shallow, about 0.062 eV from the valence-band top by a hydrogen-like model; (−1/−2) shallow, about 0.25 eV from the valence-band top by a hydrogen-like model.", "At a charge of −2, its 3 nearest Se (at first 2.51 Å away) move about 0.05 Å inwards, and its nearest Te (at first 2.63 Å away) moves about 0.2 Å inwards.", "In HSE06 some of the charge is in a band at a charge of −1, so that state is left out.", "These further numbers aren't settled. A state at a charge of −1 isn't counted, since some of the charge is in a band. If it is counted, then by HSE06's own states, at −1 and −2, (−1/−2) lies 0.38 eV above the valence-band top. The energy of so spread a hole depends on the cell. At its one k-point, the perfect crystal's highest filled level lies 0.26 eV below the valence-band top, and the hole gains up to 0.11 eV by exchange with itself.", "The remaining notes are on the crystal's structure and ground state.", "Another structure of this formula, one from Alexandria in space group I-42d, lies 17 meV per atom below the crystal."]}, "run_times": {"this_property": ["Our DFT code, r²SCAN single point, 2 runs (4 atoms): 4 s (108 k-points) and 7 s (392 k-points) on 4 vCPUs.", "Our DFT code, r²SCAN single point with band energies, 3 runs (4 atoms): from 5 s (108 k-points, bands at 68 k-points) to 9 s (108 k-points, bands at 3 k-points) on 4 vCPUs, summing to 19 s.", "Our DFT code, HSE06 single point (4 atoms, 196 k-points): 26 s on 16 vCPUs (Intel Xeon).", "Our DFT code, r²SCAN DFPT Γ-point phonons, permittivity and Born charges with their ground state (4 atoms, 256 k-points, 864-point k-mesh for the density and further k-points of its own for the field's response): 2.5 min on 4 vCPUs (Intel Xeon Platinum 8488C).", "pydefect, finite-size charge corrections, 12 runs: 2 to 3 s each on 4 vCPUs, summing to 27 s.", "Its runs, timed or not, include those on the perfect crystal, and the semilocal search for the defect's structures."]}}